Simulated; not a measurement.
{"formula": "CdIn2O4", "space_group": "Fd-3m", "property": "dielectric response", "method": {"name": "r²SCAN perturbation theory, at 0 K", "program": "dft", "known_error": "In our tests against measurements, in r²SCAN, electronic permittivities of main-group and closed-shell compounds were typically 4% too high (65 crystals), and static ones under 20 were 4% off (85, mostly measured at room temperature)."}, "notes": ["The indices and the reflectance, at normal incidence, hold well below the gap and above the vibrations, and the polarisability is by Clausius and Mossotti's relation.", "Tensors have x along a and y in the plane of a and b, and a Born tensor is that of the atom at its site's listed position, with a row for each direction of the field.", "The listed frequencies are harmonic, at Γ and transverse, with each degenerate set given once. Stability away from Γ wasn't calculated.", "The remaining notes are on the crystal's structure and ground state.", "The gap of an oxide of Zn, Cd, In or tetravalent Sn in r²SCAN is often half the real one."], "caution": "Some of these results are doubtful; see the notes after them.", "structure": {"origin_choice": 2, "cell": {"a": 9.201}, "sites": [["Cd", "8a", 0.125, 0.125, 0.125], ["In", "16d", 0.5, 0.5, 0.5], ["O", "32e", 0.2631, 0.2631, 0.2631]], "relaxed_in": "r²SCAN", "starting_structure": "a measured one from the Crystallography Open Database"}, "values": {"static_permittivity": 10.3, "electronic_permittivity": 4.38, "ionic_permittivity": 5.95, "refractive_index": 2.09, "principal_refractive_indices": [2.092, 2.092, 2.092], "birefringence": 0.0, "reflectance_below_the_gap": 0.125, "electronic_polarisability_Å3_per_formula_unit": 12.3, "static_permittivity_tensor": [[10.3, 0, 0], [0, 10.3, 0], [0, 0, 10.3]], "electronic_permittivity_tensor": [[4.38, 0, 0], [0, 4.38, 0], [0, 0, 4.38]], "born_charges_e": [{"site": "Cd", "mean": 2.45}, {"site": "In", "mean": 3.12, "tensor": [[3.12, 0.31, 0.31], [0.31, 3.12, 0.31], [0.31, 0.31, 3.12]]}, {"site": "O", "mean": -2.17, "tensor": [[-2.17, -0.14, -0.14], [-0.14, -2.17, -0.14], [-0.14, -0.14, -2.17]]}], "infrared_active_frequencies_cm-1": [115, 236, 359, 480], "permittivity_that_each_adds": [0.67, 0.22, 4.62, 0.44], "other_optical_frequencies_cm-1": [86, 123, 162, 292, 305, 329, 377, 411, 465, 518, 586, 602], "highest_polar_longitudinal_frequency_cm-1": 564}, "ground_state": {"method": "r²SCAN", "program": "dft", "energy_above_hull_meV_per_atom": 0, "magnetic_order": "none"}, "notes_on_the_results": {"notes": ["The k-mesh may be coarse for the vibrations. It wasn't refined further, since a small error in their forces would change the static permittivity by under 4%.", "Of the 5.95 that the ions add to the mean permittivity, 4.62 comes from the vibration at 359 cm⁻¹ (kinetic energy 80% O and 20% In) and 0.67 from that at 115 cm⁻¹ (54% Cd and 37% In). The polar vibrations' mean frequency, weighted by what each adds and taken over inverse squares, is 254 cm⁻¹.", "The lowest optical vibration's kinetic energy is 92% In, and the highest one's 100% O.", "The structure's symmetry forbids piezoelectricity."]}, "run_times": {"this_property": ["r²SCAN DFPT Γ-point phonons, permittivity and Born charges with their ground state (14 atoms, 4×4×4 k-mesh, further k-points of its own for the field's response): 59 s on 4 vCPUs (AMD EPYC 9R45)."]}}